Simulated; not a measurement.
{"material": "amorphous Si₃₀Ge₁₉S₃₇Te₁₄", "family": "infrared chalcogenide glasses", "design": {"base": "S", "second": "Ge", "second_percent": 19, "third": "Si", "third_percent": 30, "fourth": "Te", "fourth_percent": 14}, "nominal_atomic_percent": {"Ge": 19.0, "S": 37.0, "Si": 30.0, "Te": 14.0}, "method": "One cell of this glass, which learned potentials quenched from the melt and DFT then relaxed. One cell's values scatter about the glass's. The melts were cooled under a load, which was chosen to bring six trial glasses near their measured densities. So fast a quench leaves more disorder than a real glass has, and the composition may really crystallise or unmix. VASP then calculated the cells in r²SCAN+rVV10 at one k-point, without spin. A learned potential proposes how the ions follow a strain or a field, and directions in which it slides are pinned. That can leave one cell's modulus a fifth too high. The moduli are Voigt's averages, an upper bound. Neighbours are counted within 0.4 Å of the sum of their covalent radii but not across four-membered rings, and their means are over the atoms. The mean bond length averages each kind of bond's median. The formation energy is from the elements' crystals and molecules, with no correction. The electrons' responses are plain r²SCAN's. The spectrum is of independent electrons on a finer mesh, with the empty bands raised by HSE06's shift. Tauc's line is fitted where α is 100,000 to 400,000 per cm. The index is at 1550 nm, from that spectrum alone. The index leaves out the defects' absorption, below the Tauc gap or under 0.25 eV in r²SCAN. A nearly gapless cell's index can be a fifth from the others'.", "check_against_measurements": {"summary": "Against measurements on chalcogenide films and glasses, this method's mean error, and its root-mean-square error in a change, were: density 3% low and 4% (32 cases, and 1 with no value); Young's modulus 14% low and 20% (32 cases); index 7% high and 11% (18 cases); dielectric constant κ 4% high and 24% (8 cases, and 2 with no value); Tauc gap 22% low and 29% (27 cases). Over amorphous materials of all sorts, they were 1% high and 2% for 50 bond lengths, and 1% high and 13% for 53 coordination numbers. Between like materials the Tauc gap did no better than predicting no change. There were too few cases to judge dielectric constant κ. No formation energy or thermal conductivity was compared.", "properties": {"density": {"bar": "met", "least_change_taken_as_resolved": "10%"}, "Young's modulus": {"bar": "missed, with an error in a change of 20%, against a bar of 13% and 44% for predicting no change", "least_change_taken_as_resolved": "22%"}, "refractive index": {"bar": "missed, with an error in a change of 11%, against a bar of 3.5% and 22% for predicting no change", "least_change_taken_as_resolved": "13%"}, "mean bond length": {"bar": "missed, with an error in a change of 2.7% among films, against a bar of 2% and 22% for predicting no change", "least_change_taken_as_resolved": "4%"}, "mean coordination number": {"bar": "missed, with an error in a change of 13% (15% among films), against a bar of 10% and 69% for predicting no change", "least_change_taken_as_resolved": "17%"}}, "failed": {"Tauc gap, between like materials": "an error in a change of 29%, against a bar of 9% and 24% for predicting no change"}}, "atoms_in_the_cell": {"Ge": 19, "S": 37, "Si": 30, "Te": 14}, "density_g_per_cm3": 3.24, "youngs_modulus_gpa": 33.041, "mean_coordination": 2.98, "mean_bond_length_angstrom": 2.361, "formation_energy_ev_per_atom": -0.262, "static_dielectric_constant": 9.776, "refractive_index": 2.757, "tauc_gap_ev": 1.443, "bulk_modulus_gpa": 23.56, "shear_modulus_gpa": 13.046, "electronic_dielectric_constant": 7.22, "hse06_gap_between_levels_at_gamma_ev": 1.427, "failures": [], "structure_from_the_learned_potential": {"cubic_cell_side_angstrom": 13.942, "positions_angstrom": {"Ge": [[9.081, 5.376, 5.529], [6.76, 12.114, 7.066], [12.068, 0.464, 4.36], [5.364, 0.635, 13.416], [5.626, 6.335, 7.184], [1.632, 5.356, 10.794], [5.729, 12.009, 4.723], [6.616, 5.893, 13.526], [8.441, 12.595, 5.466], [11.485, 6.755, 3.403], [12.383, 4.815, 5.084], [11.758, 2.953, 1.181], [6.671, 4.28, 1.531], [6.68, 9.925, 8.393], [9.553, 0.634, 4.401], [4.593, 7.333, 13.428], [4.155, 4.407, 1.676], [10.43, 0.436, 10.935], [0.739, 4.917, 13.142]], "S": [[6.757, 5.078, 11.422], [4.87, 3.478, 6.959], [2.634, 12.037, 12.505], [0.614, 12.517, 6.246], [10.984, 9.193, 12.045], [9.548, 5.838, 2.384], [8.751, 11.328, 10.12], [9.209, 8.643, 5.55], [13.09, 11.905, 13.473], [3.025, 10.815, 7.981], [10.529, 12.474, 2.041], [2.87, 7.35, 7.79], [2.059, 0.934, 10.891], [10.884, 0.31, 8.579], [1.746, 3.95, 8.952], [4.536, 3.004, 10.779], [6.146, 1.795, 4.173], [5.14, 13.086, 10.073], [3.309, 3.8, 3.734], [10.615, 8.767, 8.63], [0.536, 9.271, 12.202], [8.38, 7.384, 13.369], [5.651, 8.75, 6.455], [12.327, 11.37, 10.075], [3.402, 0.141, 2.676], [1.967, 10.519, 1.368], [5.938, 9.995, 11.643], [13.093, 10.868, 3.571], [7.364, 1.583, 8.755], [3.098, 0.688, 5.872], [11.251, 3.812, 9.136], [9.832, 4.077, 12.326], [2.499, 9.57, 5.038], [8.645, 11.009, 13.683], [13.765, 9.344, 7.307], [11.268, 11.426, 6.513], [7.752, 8.901, 2.551]], "Si": [[12.738, 12.216, 5.186], [3.582, 1.725, 12.192], [9.039, 7.629, 1.403], [10.562, 10.166, 10.202], [6.594, 13.578, 11.609], [1.06, 10.943, 13.428], [5.902, 0.105, 8.319], [7.512, 11.415, 11.921], [7.843, 3.311, 11.945], [8.09, 1.257, 10.737], [5.284, 9.661, 13.668], [2.963, 2.308, 9.487], [0.7, 7.386, 7.603], [11.032, 2.807, 11.089], [8.694, 8.652, 7.662], [3.685, 11.305, 0.3], [9.805, 10.657, 5.112], [11.033, 2.203, 7.753], [12.716, 10.437, 11.954], [1.391, 10.569, 6.587], [5.099, 3.533, 4.835], [8.661, 13.582, 2.336], [11.006, 10.665, 3.091], [3.589, 9.109, 6.826], [6.668, 12.264, 2.491], [4.789, 13.143, 1.333], [7.093, 10.363, 1.11], [4.151, 1.508, 7.538], [6.931, 2.418, 0.0], [4.649, 0.213, 4.435]], "Te": [[3.616, 7.188, 10.993], [13.31, 4.928, 2.472], [2.365, 2.947, 0.193], [9.034, 1.007, 0.26], [13.566, 6.727, 9.759], [13.365, 0.995, 2.217], [11.364, 8.784, 1.4], [13.142, 2.703, 12.644], [3.123, 6.786, 1.536], [8.982, 2.648, 6.126], [6.416, 5.686, 4.599], [13.027, 2.211, 6.125], [0.767, 5.904, 5.59], [8.254, 6.158, 8.115]]}}, "structure_relaxed_by_dft": {"cubic_cell_side_angstrom": 13.86, "positions_angstrom": {"Ge": [[9.091, 5.452, 5.347], [6.741, 12.076, 7.028], [12.042, 0.425, 4.318], [5.325, 0.641, 13.324], [5.665, 6.285, 7.272], [1.661, 5.307, 10.779], [5.577, 11.825, 4.696], [6.543, 5.867, 13.505], [8.342, 12.508, 5.358], [11.479, 6.759, 3.421], [12.244, 4.664, 5.093], [11.68, 2.878, 1.165], [6.64, 4.258, 1.594], [6.637, 9.86, 8.372], [9.54, 0.628, 4.347], [4.548, 7.331, 13.359], [4.117, 4.358, 1.68], [10.333, 0.433, 10.796], [0.681, 4.868, 13.108]], "S": [[6.658, 5.068, 11.385], [4.647, 3.528, 6.925], [2.663, 12.034, 12.5], [0.6, 12.412, 6.249], [10.941, 9.19, 11.98], [9.499, 5.788, 2.413], [8.733, 11.313, 10.022], [9.103, 8.556, 5.488], [13.048, 11.889, 13.416], [2.999, 10.687, 7.994], [10.532, 12.42, 1.981], [2.866, 7.203, 7.71], [2.023, 0.864, 10.833], [10.725, 0.258, 8.446], [1.636, 3.888, 8.923], [4.429, 3.014, 10.732], [6.105, 1.752, 4.28], [5.15, 13.007, 9.952], [3.238, 3.746, 3.716], [10.585, 8.732, 8.592], [0.584, 9.246, 12.156], [8.342, 7.317, 13.287], [5.64, 8.687, 6.422], [12.317, 11.355, 10.021], [3.381, 0.153, 2.659], [1.991, 10.456, 1.408], [5.933, 9.948, 11.574], [13.03, 10.745, 3.544], [7.231, 1.745, 8.681], [3.012, 0.685, 5.834], [11.222, 3.767, 9.002], [9.776, 4.091, 12.197], [2.472, 9.474, 5.032], [8.628, 10.994, 13.592], [13.661, 9.25, 7.291], [11.172, 11.293, 6.436], [7.777, 8.874, 2.547]], "Si": [[12.67, 12.099, 5.151], [3.505, 1.709, 12.14], [9.007, 7.561, 1.386], [10.549, 10.163, 10.138], [6.569, 13.536, 11.511], [1.086, 10.915, 13.394], [5.884, 0.172, 8.213], [7.495, 11.383, 11.831], [7.773, 3.317, 11.873], [8.029, 1.309, 10.624], [5.291, 9.629, 13.604], [2.887, 2.267, 9.443], [0.687, 7.304, 7.574], [10.939, 2.786, 10.959], [8.667, 8.614, 7.631], [3.703, 11.255, 0.347], [9.717, 10.558, 5.02], [10.977, 2.149, 7.648], [12.689, 10.413, 11.897], [1.378, 10.463, 6.593], [5.017, 3.513, 4.829], [8.662, 13.524, 2.272], [10.955, 10.601, 3.014], [3.572, 9.003, 6.806], [6.692, 12.222, 2.543], [4.811, 13.087, 1.355], [7.1, 10.343, 1.119], [4.07, 1.511, 7.483], [6.886, 2.432, 0.007], [4.595, 0.182, 4.441]], "Te": [[3.599, 7.211, 10.913], [13.217, 4.861, 2.474], [2.291, 2.886, 0.238], [9.015, 1.042, 0.217], [13.505, 6.701, 9.769], [13.382, 0.995, 2.215], [11.332, 8.685, 1.356], [13.035, 2.632, 12.521], [3.036, 6.734, 1.507], [8.991, 2.666, 5.984], [6.322, 5.681, 4.622], [13.039, 2.145, 6.108], [0.674, 5.895, 5.511], [8.323, 6.108, 8.047]]}}, "run_times": ["melt and quench on a learned NEP in LAMMPS, and an anneal on PET-MAD-S 1.6, 6 runs (100 atoms): 1,239 to 1,644 s each on 4 vCPUs (AMD EPYC, Intel Xeon).", "r²SCAN+rVV10 relaxation in VASP, 6 runs (100 atoms): 277 to 1,078 s each on 16 vCPUs (AMD EPYC, Intel Xeon).", "r²SCAN response to a field in VASP, 4 runs (100 atoms): 996 to 2,000 s each on 16 vCPUs (AMD EPYC, Intel Xeon).", "r²SCAN+rVV10 force constants in VASP, 4 runs (100 atoms): 442 to 683 s each on 16 vCPUs (AMD EPYC, Intel Xeon).", "r²SCAN+rVV10 elastic constants in VASP, 6 runs (100 atoms): 534 to 1,507 s each on 16 vCPUs (AMD EPYC, Intel Xeon).", "HSE06 levels in VASP, 4 runs (100 atoms): 109 to 172 s each on 16 vCPUs (AMD EPYC, Intel Xeon).", "r²SCAN optical spectrum in VASP, 4 runs (100 atoms): 328 to 408 s each on 16 vCPUs (AMD EPYC, Intel Xeon)."]}